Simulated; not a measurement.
{"formula": "BaCu2SnS4", "space_group": "P3_121", "property": "spin–orbit splittings at the band edges", "method": {"name": "r²SCAN with spin–orbit coupling", "program": "dft", "known_error": "In our tests on 11 semiconductors with no atom heavier than tellurium, r²SCAN's split-off energies were typically 5% under the measured ones (in Carrier and Wei, arXiv:cond-mat/0403409), while its gaps are usually too narrow, and its spin splittings have had only one test against measurement (Sakano et al., arXiv:1205.3005)."}, "notes": ["The bands, and so the gap, were made self-consistent with spin–orbit coupling, with no atom moved.", "Coordinates of k are in the reciprocal axes of the conventional cell.", "The remaining notes are on the crystal's structure and ground state.", "r²SCAN puts Cu's and Ag's filled d levels too high, so such a compound's gap is typically 0.6 to 1.1 eV too narrow, and can close."], "caution": "Some of these results are doubtful; see the notes after them.", "values": {"r²SCAN_gap_without_the_coupling_eV": 0.76, "r²SCAN_gap_with_the_coupling_eV": 0.74, "valence_top_at": "near k = (0, 0, 0.17)", "conduction_bottom_at": "Γ", "valence_spin_splitting_meV": 33, "valence_spin_splitting_coefficient_α_eV_Å": 0.33, "conduction_spin_splitting_meV": 0, "conduction_spin_splitting_coefficient_α_eV_Å": "under 0.05"}, "measured": ["The measured band gap is 2.1 eV, at room temperature, from an excitonic fit of absorption, on a film, taken here to be of the form with space group P3_121 (Kim et al., Journal of Materials Chemistry A, 2021).", "A measured gap includes the effects of vibrations and of spin–orbit coupling, which usually narrow it, and an optical one is lower again by the exciton's binding. Where the gap is indirect, a value that isn't said to be direct or indirect may be the lowest direct gap.", "Measured: band gap 1.88 eV (UV-vis diffuse reflectance)."], "structure": {"cell": {"a": 6.389, "c": 15.718}, "sites": [["Ba", "3a", 0.4261, 0, "1/3"], ["Cu", "6c", 0.0635, 0.4321, 0.4214], ["Sn", "3b", 0.2945, 0, "5/6"], ["S", "6c", 0.0601, 0.5582, 0.0469], ["S", "6c", 0.1124, 0.7653, 0.502]], "relaxed_in": "r²SCAN", "starting_structure": "a calculated one from the Materials Project"}, "ground_state": {"method": "r²SCAN", "program": "dft", "energy_above_hull_meV_per_atom": 0, "magnetic_order": "none"}, "notes_on_the_results": {"notes": ["r²SCAN's gap with the coupling, 0.74 eV, is well under HSE06's with spin–orbit coupling, 1.60, which can make the spin splittings many times too large.", "Without the coupling, neither edge is a threefold level that lies clear of the other bands, so no split-off energy is given.", "Spins at the valence edge: the band's two branches lie 33 meV apart. The edge lies 0.067 Å⁻¹ from Γ, where time reversal makes them meet, and 9.0 meV higher than the band there. Near Γ they part by 2αk, with a linear coefficient α of 0.33 eV Å along [0 0 1] and next to nothing across it. The spins keep mostly to one axis, along [0 0 1]. Their component along it makes up 100% of their squared length, with each direction of k weighted by its splitting squared. Rashba's pattern makes up 0% of the spins' squared length, with the same weights.", "Spins at the conduction edge: the band's two branches lie within 1 meV of each other. Near Γ they have no splitting that is linear in k, or one with a coefficient under 0.05 eV Å. The fit gives about 0.011, which is too small to be resolved here."]}, "run_times": {"this_property": ["r²SCAN+SOC single point with band energies (24 atoms, 36 k-points, with a search for the band edges over many further k-points): 1.9 min on 16 vCPUs (AMD EPYC)."]}}